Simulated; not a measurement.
{"formula": "Hf5ZrN3", "space_group": "C2/m", "property": "plasma frequency and Fermi velocity", "method": {"name": "r²SCAN", "program": "The DFT code and BoltzTraP2 26.3.1", "known_error": "In our tests on 28 metals, its plasma frequencies missed the measured ones by 13% in the median and were mostly too high, most of all in the magnets Fe and FeSn, at 1.7 and 2.6 times the measured."}, "notes": ["BoltzTraP2 interpolated the bands from 4667 irreducible k-points. The sums over the Fermi surface are at 300 K, without spin–orbit coupling. The plasma frequency is Drude's, unscreened. All electrons are taken to have one mean free path λ, which isn't calculated. Correlations that make electrons heavier are left out."], "structure": {"cell": {"a": 9.995, "b": 7.527, "c": 8.25, "beta": 116.04}, "sites": [["Hf", "4g", 0, 0.2957, 0], ["Hf", "4i", 0.2355, 0, 0.0314], ["Hf", "4i", 0.4315, 0, 0.6362], ["Hf", "8j", 0.1663, 0.2041, 0.6673], ["Zr", "4i", 0.0991, 0, 0.3035], ["N", "2a", 0, 0, 0], ["N", "2c", 0, 0, 0.5], ["N", "4i", 0.333, 0, 0.8335], ["N", "4i", 0.3362, 0, 0.3339]], "relaxed_in": "r²SCAN", "starting_structure": "a calculated one from the Alexandria database"}, "values": {"plasma_frequency_eV": 3.96, "rms_fermi_velocity_1e5_m_per_s": 4.84, "resistivity_times_mean_free_path_1e-16_ohm_m2": 15.6, "lowest_plasma_frequency_eV": 3.06, "highest_plasma_frequency_eV": 5.28, "resistivity_times_mean_free_path_along_best_axis_1e-16_ohm_m2": 8.98, "resistivity_times_mean_free_path_along_worst_axis_1e-16_ohm_m2": 25.3}, "ground_state": {"method": "r²SCAN", "program": "dft", "energy_above_hull_meV_per_atom": 12, "magnetic_order": "none"}, "notes_on_the_results": {"notes": ["The plasma frequency is 5.28 eV along [101], 3.14 at 12° from [10−1] and 3.06 along b, with a root mean square of 3.96. On their own k-mesh, these sums have 0.40 states per eV and atom at the Fermi level.", "The resistivity times λ is 8.98 × 10⁻¹⁶ Ω m² along [101], 24.2 at 12° from [10−1] and 25.3 along b, with a harmonic mean of 15.6."]}, "run_times": {"this_property": ["r²SCAN single point with band energies, 13 runs (18 atoms, 189 k-points): from 24 s (bands at 78 k-points) to 2.2 min (bands at 1,166 k-points) on 16 vCPUs (AMD EPYC), summing to 18 min.", "BoltzTraP2, band interpolation and Boltzmann transport, 4 runs (18 atoms, 9 bands): from 3 s (78 irreducible k-points) to 12 s (1,628 irreducible k-points) on 4 vCPUs (Intel Xeon), summing to 23 s.", "BoltzTraP2, band interpolation and Boltzmann transport (18 atoms, 9 bands, 4,667 irreducible k-points): 47 s on 32 vCPUs (Intel Xeon).", "Together these used 5.2 vCPU-hours."]}}